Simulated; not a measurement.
{"formula": "Ca2CoSbO6", "space_group": "P2_1/c", "property": "magnetic ordering temperature, exchange couplings and magnons", "method": {"name": "r²SCAN+U (U = 2.3 eV on Co) fit to collinear orders' energies, with a classical Monte Carlo", "program": "The DFT code and UppASD 6.0.2", "known_error": "On oxides and fluorides with a U it was mostly too low, and came within a quarter of the measured ordering temperature for 7 of 9 in our first test but only 1 of 11 in a second, where it gave 0.1 to 2 times the measured one, and it was far too high for a ferromagnetic iodide."}, "notes": ["These values belong to the calculated collinear order, which may well not be the real one, and another order would have others.", "The couplings are from the energies of collinear orders, with the relaxed crystal held. 18 runs were made, in cells of up to 40 atoms. The k-meshes have 18 to 36 points.", "The Curie–Weiss temperature is much rougher than an ordering temperature, and can have the wrong sign where couplings compete.", "A coupling's neighbours are the number of such pairs that an atom of its first site has, on average.", "With the same couplings, quantum spins S would have mean-field and Curie–Weiss temperatures (S + 1)/S times as large as these classical ones.", "With a U the couplings and magnons may still be too strong. Classical spins order too low, which can hide that in the temperature.", "The values leave out spin–orbit coupling.", "The remaining notes are on the crystal's structure and ground state.", "In our tests on oxides, the gap in r²SCAN with a U missed measured ones by 0.5 eV on average, and was about as often too wide as too narrow.", "r²SCAN+U can choose the wrong magnetic order, or give one to a crystal that really has none."], "caution": "Some of these results are doubtful; see the notes after them.", "structure": {"cell": {"a": 5.37, "b": 5.547, "c": 9.397, "beta": 124.2}, "sites": [["Ca", "4e", 0.235, 0.0523, 0.749], ["Co", "2a", 0, 0, 0], ["Sb", "2d", 0.5, 0, 0.5], ["O", "4e", 0.1583, 0.2009, 0.4518], ["O", "4e", 0.2465, 0.7035, 0.4534], ["O", "4e", 0.3462, 0.0274, 0.2544]], "relaxed_in": "r²SCAN+U (U = 2.3 eV on Co)", "starting_structure": "a calculated one from the Alexandria database"}, "values": {"neel_temperature_K": null, "mean_field_temperature_K": 52, "curie_weiss_temperature_K": -100, "model_keeps_the_order": true, "magnon_bandwidth_meV": 9.8, "fastest_magnon_speed_km_per_s": 6.2, "mean_spins_with_what_they_induce_μB": {"Co": 4.0}, "chief_couplings": [{"pair": "Co–Co", "distance_Å": 5.37, "neighbours": 2, "spins": "opposed", "J_meV": -1.75}, {"pair": "Co–Co", "distance_Å": 5.46, "neighbours": 4, "spins": "half opposed", "J_meV": -1.12}, {"pair": "Co–Co", "distance_Å": 5.5, "neighbours": 4, "spins": "half opposed", "J_meV": -2.05}, {"pair": "Co–Co", "distance_Å": 5.55, "neighbours": 2, "spins": "opposed", "J_meV": -4.89}, {"pair": "Co–Co", "distance_Å": 7.77, "neighbours": 2, "spins": "parallel", "J_meV": 0.05}]}, "ground_state": {"method": "r²SCAN+U", "program": "dft", "energy_above_hull_meV_per_atom": 39, "magnetic_order": "antiferromagnetic", "kind_of_order_is_decided_in_this_method": false}, "notes_on_the_results": {"notes": ["They are fitted to E = −Σ J e·e over pairs of unit vectors, so a positive J favours parallel spins. There are 7 couplings, out to 9.4 Å, which take in those of longer bonds. Of the couplings, 2 are too small to tell from none, and taken as none. The fit has no separate term for 2 bonds within that reach. The fit misses the energies by 0.02 meV per spin, where those energies span 20 meV per spin.", "All of one atom's couplings add up to: Co +13.4 meV. In such a sum each counts as positive where it favours this order. In the model, parallel spins lie 20 meV per spin above this order, with the structure held.", "This order isn't quite stable in the model, but cooling it in UppASD finds nothing that is lower by a thousandth of its energy.", "In a classical Monte Carlo (UppASD) it orders at 26 K, against 52 K in mean field. In one direction the order has next to no stiffness, so the Monte Carlo's figure depends much on the shape of the sample that was simulated, and isn't given as a value.", "The magnons are from linear spin-wave theory without anisotropy. The lowest branch's long waves travel at up to 2.8 km/s. Another branch, with little or no gap, reaches 6.2 km/s, by the same theory in our own scripts. The second is taken as the magnons' speed."]}, "run_times": {"this_property": ["r²SCAN+U single point, 17 runs (spin-polarised): from 17 s (20 atoms, 36 k-points) to 40 s (40 atoms, 24 k-points) on 16 vCPUs (AMD EPYC), summing to 7.5 min.", "r²SCAN+U single point (20 atoms, 36 k-points, spin-polarised): 32 s on 4 vCPUs (AMD EPYC).", "UppASD, classical Heisenberg Monte Carlo temperature scan with the model's ground state and spin waves (4 spins and 28 couplings per cell, supercells of some thousands of spins): 34 s on 16 vCPUs (AMD EPYC).", "Together these used 2.2 vCPU-hours."]}}